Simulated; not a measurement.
{"formula": "SrCuVTe3", "space_group": "P2_1/m", "property": "Bader charges", "method": {"name": "r²SCAN+rVV10, with Bader's analysis of the density", "program": "our DFT code", "known_error": "In our tests on over 100 crystals, our DFT code's and VASP's mean charges of an element differed by 0.01 e in the median, and by about 0.3 e at most, in perchlorates, where our DFT code's match a calculation with all the electrons."}, "notes": ["Sites are numbered by element in the order of the structure's list, and are given only where an element's atoms differ by 0.05 e or more.", "A Bader charge is not an oxidation state: in a salt it's usually smaller, and in an alloy it also counts how the atoms share the space.", "Our own script averages the atoms' charges, and gives any maximum of the density on a bond between two like atoms of a non-metal or metalloid to those atoms.", "Electrons between the atoms, as in an electride, count as an atom's unless the density has a maximum there.", "The values leave out spin–orbit coupling.", "The remaining notes are on the crystal's structure and ground state.", "r²SCAN+rVV10 can give a metal moments that are too large, or that the real one lacks, and can choose the wrong order."], "structure": {"cell": {"a": 8.366, "b": 4.171, "c": 9.553, "beta": 106.06}, "sites": [["Sr", "2e", 0.2076, 0.25, 0.2525], ["Cu", "2e", 0.0753, 0.25, 0.5828], ["V", "2e", 0.682, 0.25, 0.1638], ["Te", "2e", 0.106, 0.25, 0.8626], ["Te", "2e", 0.5497, 0.25, 0.8567], ["Te", "2e", 0.7513, 0.25, 0.4629]], "relaxed_in": "r²SCAN+rVV10", "starting_structure": "a calculated one from the Open Quantum Materials Database"}, "values": {"mean_charges_e": {"Sr": 1.46, "Cu": 0.17, "V": 1.18, "Te": -0.94}, "charges_of_unlike_sites_e": {"Te1": -1.0, "Te2": -1.03, "Te3": -0.78}, "mean_basin_volumes_Å3": {"Sr": 20.0, "Cu": 14.6, "V": 12.5, "Te": 37.7}}, "ground_state": {"method": "r²SCAN+rVV10", "program": "our DFT code", "energy_above_hull_meV_per_atom": 69, "magnetic_order": "ferromagnetic"}, "run_times": {"this_property": ["Our DFT code, r²SCAN+rVV10 single point with Bader charges (12 atoms, 280 k-points, spin-polarised): 92 s on 16 vCPUs (AMD EPYC)."]}}